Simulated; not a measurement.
{"formula": "MnAu7", "space_group": "I4/mmm", "property": "relaxed structure and formation energy", "method": {"name": "r²SCAN", "program": "dft", "known_error": "On magnetic metals in our tests, it missed measured formation enthalpies by 0.08 eV per atom and volumes by 2% on average. Its competing phases and elements may have used any of our builds. Put on one zero, their energies agreed within 0.13 meV per atom in nine of ten, but about one magnetic run in fifty ended in another state."}, "notes": ["A learned potential took the relaxation's first steps, and DFT finished it. No distortion of lower symmetry was looked for, except any that an order of spins or orbitals brings, so the crystal may be unstable against one.", "The values with spin–orbit coupling rest on a further run, with no atom moved and the spins started along c. All the others leave it out.", "The hull is built from a list of measured and predicted phases of these elements, in the same method. Most of those were relaxed by a learned potential and then loosely by DFT, which in a few left the potential's cell as it was.", "In our tests the cohesive energies of 22 transition metals missed by 0.4 eV per atom on average, and a compound carries its elements' errors in proportion.", "The states at the Fermi level are averaged over about 0.1 eV.", "A label such as Au1 counts that element's sites, in the structure's order.", "The formation energy is relative to antiferromagnetic δ-Mn (lower in r²SCAN than its usual form) and fcc Au.", "Our list of phases has no other structure of this formula, so none was compared.", "r²SCAN can give a metal moments that are too large, or that the real one lacks, and can choose the wrong order."], "caution": "Some of these results are doubtful; see the notes after them.", "values": {"formation_energy_eV_per_atom": -0.118, "energy_above_hull_meV_per_atom": 7, "cohesive_energy_eV_per_atom": 3.52, "band_gap_eV": 0.0, "states_at_fermi_level_per_eV_per_atom": 0.28, "unenhanced_sommerfeld_coefficient_mJ_per_K2_per_mol_of_atoms": 0.65, "density_g_per_cm3": 17.24, "volume_Å3_per_atom": 17.26, "magnetic_order": "ferromagnetic", "kind_of_order_is_decided_in_this_method": false, "net_moment_μB_per_formula_unit": 4.51, "formation_energy_with_spin_orbit_eV_per_atom": -0.123, "band_gap_with_spin_orbit_eV": 0.0, "states_at_fermi_level_with_spin_orbit_per_eV_per_atom": 0.29, "dimensions_of_bonding": 3, "is_polar": false, "nearest_neighbours_Å": {"Au–Au": 2.86, "Mn–Au": 2.86}, "neighbours": {"Mn": "12 Au (8 at 2.86 and 4 at 2.90 Å) [cuboctahedron]", "Au1": "8 Au at 2.86 Å and 4 Mn at 2.90 Å [cuboctahedron]", "Au2": "12 Au (4 at 2.90, 4 at 2.92 and 4 at 2.96 Å) [cuboctahedron]", "Au3": "2 Mn at 2.86 Å and 10 Au at 2.86 to 2.96 Å [cuboctahedron]"}, "lowest_mixture_of_other_formulas": [{"formula": "MnAu4", "space_group": "I4/m", "share_of_atoms": 0.625, "formation_energy_eV_per_atom": -0.199, "structure_is_from": "the Materials Project"}, {"formula": "Au", "share_of_atoms": 0.375}], "energy_above_that_mixture_meV_per_atom": 7}, "structure": {"cell": {"a": 4.104, "c": 16.403}, "sites": [["Mn", "2a", 0, 0, 0], ["Au", "2b", 0, 0, 0.5], ["Au", "4e", 0, 0, 0.2519], ["Au", "8g", 0, 0.5, 0.1215]], "relaxed_in": "r²SCAN", "before_relaxation": {"source": "a calculated one from the Alexandria database", "space_group": "I4/mmm", "cell": {"a": 4.151, "c": 16.433}, "sites": [["Mn", "2a", 0, 0, 0], ["Au", "2b", 0, 0, 0.5], ["Au", "4e", 0, 0, 0.2511], ["Au", "8g", 0, 0.5, 0.1213]]}}, "notes_on_the_results": {"notes": ["The relaxed crystal is itself among the listed phases, one from Alexandria.", "The magnetic order is undecided, since the lowest states are too close to rank with confidence."]}, "run_times": {"relaxation_and_ground_state": ["The learned potential PET-OMat, first guess at the structure, which DFT may not use (8 atoms): 9 s on 4 vCPUs (Intel Xeon).", "r²SCAN single point, 6 runs (8 atoms, spin-polarised): from 5 s (64 k-points) to 58 s (675 k-points) on 4 vCPUs, summing to 2.7 min.", "r²SCAN single point, 5 runs (spin-polarised): from 14 s (16 atoms, 196 k-points, light settings) to 71 s (32 atoms, 144 k-points, light settings) on 16 vCPUs (AMD EPYC), summing to 2.6 min.", "r²SCAN relaxation (8 atoms, 400 k-points, spin-polarised, 6 steps): 82 s on 4 vCPUs (Intel Xeon Platinum 8124M).", "r²SCAN relaxation, 2 runs (spin-polarised): 19 s (8 atoms, 800 k-points, 4 steps) and 63 s (16 atoms, 400 k-points, 5 steps) on 16 vCPUs (AMD EPYC).", "r²SCAN single point (16 atoms, 405 k-points, spin-polarised): 2.1 min on 32 vCPUs (AMD EPYC).", "r²SCAN relaxation (16 atoms, 405 k-points, spin-polarised, 6 steps): 11 min on 32 vCPUs (AMD EPYC).", "r²SCAN single point with band energies (8 atoms, 800 k-points, bands at 157 k-points, spin-polarised): 42 s on 4 vCPUs (AMD EPYC 9R45).", "r²SCAN single point with density of states (8 atoms, 147 k-points, 1,176-point k-mesh for the density of states, spin-polarised): 28 s on 4 vCPUs (Intel Xeon 6975P-C).", "r²SCAN+SOC single point with density of states (8 atoms, 147 k-points, 1,176-point k-mesh for the density of states): 25 s on 16 vCPUs (AMD EPYC).", "Together these used 8.3 vCPU-hours."]}}